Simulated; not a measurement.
{"formula": "KBeP", "space_group": "C2/m", "property": "Bader charges", "method": {"name": "r²SCAN, with Bader's analysis of the density", "program": "our DFT code", "known_error": "In our tests on over 100 crystals, our DFT code's and VASP's mean charges of an element differed by 0.01 e in the median, and by about 0.3 e at most, in perchlorates, where our DFT code's match a calculation with all the electrons."}, "notes": ["A Bader charge is not an oxidation state: in a salt it's usually smaller, and in an alloy it also counts how the atoms share the space.", "Our own script averages the atoms' charges, and gives any maximum of the density on a bond between two like atoms of a non-metal or metalloid to those atoms.", "The remaining notes are on the crystal's structure and ground state.", "The gap in r²SCAN is typically 20 to 30% too narrow, by our tests."], "values": {"mean_charges_e": {"K": 0.79, "Be": 1.6, "P": -2.39}, "mean_basin_volumes_Å3": {"K": 22.1, "Be": 2.7, "P": 43.2}}, "structure": {"cell": {"a": 12.736, "b": 3.712, "c": 5.964, "beta": 105.2}, "sites": [["K", "4i", 0.0887, 0, 0.3119], ["Be", "4i", 0.215, 0, 0.9145], ["P", "4i", 0.359, 0, 0.1994]], "relaxed_in": "r²SCAN", "starting_structure": "a calculated one from the Alexandria database"}, "ground_state": {"method": "r²SCAN", "program": "our DFT code", "energy_above_hull_meV_per_atom": 0, "magnetic_order": "none"}, "run_times": {"this_property": ["Our DFT code, r²SCAN single point with Bader charges (6 atoms, 336 k-points): 17 s on 4 vCPUs (Intel Xeon)."]}}